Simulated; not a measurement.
{"formula": "Tb2Co3Si5", "space_group": "Ibam", "property": "relaxed structure and formation energy", "method": {"name": "r²SCAN", "program": "our DFT code", "known_error": "On magnetic metals in our tests, it missed measured formation enthalpies by 0.08 eV per atom and volumes by 2% on average. Its competing phases and elements may have used any of our builds. Put on one zero, their energies agreed within 0.13 meV per atom in nine of ten, but about one magnetic run in fifty ended in another state."}, "notes": ["A learned potential took the relaxation's first steps, and DFT finished it. No distortion of lower symmetry was looked for, except any that an order of spins or orbitals brings, so the crystal may be unstable against one.", "The hull is built from a list of measured and predicted phases of these elements, in the same method. Most of those were relaxed by a learned potential and then loosely by DFT, which in a few left the potential's cell as it was.", "The states at the Fermi level are averaged over about 0.1 eV.", "A label such as Co1 counts that element's sites, in the structure's order.", "The formation energy is relative to hcp Tb (taken without spin, though weak 5d moments would lower that metal by about 20 meV per atom in r²SCAN with 4f frozen), ferromagnetic fcc Co (lower in r²SCAN than its usual form) and diamond Si.", "Tb is calculated as trivalent, with its 4f electrons held in the core, so their moment and levels are left out. Its PAW file is pslibrary's, regenerated with an added f projector that was set by agreement with VASP.", "Holding 4f in the core leaves false steps in formation energy from one lanthanide to the next. The energy above the hull mostly cancels these steps. r²SCAN puts the magnetic metals Cr, Fe and Co too low in energy beside many of their compounds, so one that has been made can seem unstable, most of all where that element is among its competing phases. In our tests, the formation energies of CoSb, Co₂P, Zr₂Co, HfCo₂, FeGe, FeSi and Cr₃Si lay about 0.1 to 0.2 eV per atom above measured ones, but those of Pt's alloys with Cr or Fe (CrPt₃, FePt, FePt₃ and Fe₃Pt) lay about as far below. A frozen 4f shell overstates the lanthanides' contraction.", "r²SCAN can give a metal moments that are too large, or that the real one lacks, and can choose the wrong order."], "caution": "Some of these results are doubtful; see the notes after them.", "structure": {"cell": {"a": 9.458, "b": 11.229, "c": 5.541}, "sites": [["Tb", "8j", 0.2346, 0.3667, 0], ["Co", "4a", 0, 0, 0.25], ["Co", "8j", 0.1092, 0.6375, 0], ["Si", "4b", 0.5, 0, 0.25], ["Si", "8g", 0, 0.2289, 0.25], ["Si", "8j", 0.1559, 0.101, 0]], "relaxed_in": "r²SCAN", "before_relaxation": {"source": "a calculated one from the Materials Project", "space_group": "Ibam", "cell": {"a": 9.597, "b": 11.321, "c": 5.551}, "sites": [["Tb", "8j", 0.2336, 0.366, 0], ["Co", "4a", 0, 0, 0.25], ["Co", "8j", 0.1079, 0.6383, 0], ["Si", "4b", 0.5, 0, 0.25], ["Si", "8g", 0, 0.227, 0.25], ["Si", "8j", 0.1575, 0.1007, 0]]}}, "values": {"formation_energy_eV_per_atom": -0.72, "energy_above_hull_meV_per_atom": 0, "band_gap_eV": 0.0, "states_at_fermi_level_per_eV_per_atom": 0.46, "unenhanced_sommerfeld_coefficient_mJ_per_K2_per_mol_of_atoms": 1.08, "density_g_per_cm3": 7.17, "volume_Å3_per_atom": 14.71, "magnetic_order_without_4f_moments": "ferromagnetic", "kind_of_order_is_decided_in_this_method": true, "net_moment_without_4f_moments_μB_per_formula_unit": 0.62, "dimensions_of_bonding": 3, "is_polar": false, "nearest_neighbours_Å": {"Co–Si": 2.26, "Tb–Si": 2.83}, "neighbours": {"Tb": "10 Si at 2.83 to 3.07 Å and 7 Co at 2.97 to 3.26 Å", "Co1": "6 Si (4 at 2.32 and 2 at 2.57 Å), 2 Co at 2.77 Å and 4 Tb at 3.23 Å", "Co2": "5 Si (1 at 2.26, 2 at 2.29 and 2 at 2.32 Å) and 5 Tb at 2.97 to 3.26 Å", "Si1": "4 Co at 2.32 Å, 2 Si at 2.77 Å and 4 Tb at 3.01 Å", "Si2": "3 Co (2 at 2.29 and 1 at 2.57 Å), 4 Si (2 at 2.48 and 2 at 2.77 Å) and 4 Tb (2 at 3.04 and 2 at 3.06 Å) [1 more Si at 3.04 Å]", "Si3": "3 Co (1 at 2.26 and 2 at 2.32 Å), 2 Si at 2.48 Å and 4 Tb (1 at 2.83, 2 at 2.98 and 1 at 3.07 Å)"}, "shortest_distances_of_other_pairs_Å": {"Tb–Tb": 3.82}, "lowest_mixture_of_other_formulas": [{"formula": "TbCoSi2", "space_group": "P2_1/m", "share_of_atoms": 0.6, "formation_energy_eV_per_atom": -0.767, "structure_is_by_analogy": true}, {"formula": "TbCo2Si2", "space_group": "I4/mmm", "share_of_atoms": 0.25, "formation_energy_eV_per_atom": -0.767, "structure_is_from": "the Materials Project"}, {"formula": "CoSi2", "space_group": "Fm-3m", "share_of_atoms": 0.15, "formation_energy_eV_per_atom": -0.401, "structure_is_from": "the Materials Project"}], "energy_above_that_mixture_meV_per_atom": -8}, "measured": ["Measured on Tb2Co3Si5 (C2/c): volume 14.81 Å³/atom (diffraction)."], "notes_on_the_results": {"notes": ["The TbCoSi₂ in the mixture lies 3 meV per atom below a measured form, which is in space group Cmcm (COD 1534004).", "Another structure of this formula, one from the Materials Project in space group C2/c, lies 4 meV per atom below the crystal, which counts as a tie, and has nearly the same volume.", "The relaxed crystal is itself among the listed phases, one from the Materials Project, and the Materials Project or the COD lists a sample in its space group."]}, "run_times": {"relaxation_and_ground_state": ["The learned potential PET-OMat, first guess at the structure, which DFT may not use (20 atoms): 8 s on 4 vCPUs (AMD EPYC).", "Our DFT code, r²SCAN single point (20 atoms, 32 k-points, spin-polarised): 38 s on 4 vCPUs (Intel Xeon).", "Our DFT code, r²SCAN single point, 11 runs: from 10 s (20 atoms, 192 k-points, light settings) to 81 s (80 atoms, 48 k-points, spin-polarised, light settings) on 16 vCPUs, summing to 7.8 min.", "Our DFT code, r²SCAN relaxation (20 atoms, 144 k-points, spin-polarised, 6 steps): 37 s on 16 vCPUs (AMD EPYC).", "Our DFT code, r²SCAN single point (20 atoms, 192 k-points, spin-polarised, light settings): 3.2 min on 16 vCPUs (AMD EPYC).", "Our DFT code, r²SCAN single point with band energies (20 atoms, 360 k-points, bands at 139 k-points, spin-polarised): 54 s on 16 vCPUs (AMD EPYC).", "Together these used 3.4 vCPU-hours."]}}